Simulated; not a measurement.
{"film": "amorphous In–Ga oxide (In:Ga = 3:1)", "defect": "an oxygen vacancy", "series": "Oxygen vacancies in amorphous In–Ga oxide (In:Ga = 3:1), from site to site", "method": "Plane-wave PAW DFT in our DFT code, at the one k-point (¼, ¼, ¼) and at the film's own fixed lattice. r²SCAN found the structures, with the middle of a smooth cutoff at 330 eV in the searches and then at 540 eV. HSE06, DD-PBE0 and HISS are single points at those structures, at 510 eV. DD-PBE0 has 1/ε∞ = 0.255 of exact exchange, by the film's calculated ε∞, and HISS is a double range-separated hybrid. An even number of electrons was relaxed without spin, and then tested for a lower magnetic state in r²SCAN, but in the hybrids only at saddles with a narrow gap. \"HSE06, relaxed\" is no single point, but has each structure converged again in HSE06. At each charge DFT relaxed starting structures about the site, and for a full shell that stayed there a learned potential proposed more. The lowest form at the site was taken, which needn't be the lowest in the cell. Where hops were searched, it then settled, step by step, into any lower minimum that it reaches with its electrons kept, either over less than 0.2 eV or, if that minimum is no hop away, by a way no higher than its lowest hop. Values are for the settled form unless they say otherwise. A vacancy lies at that O site of the perfect film which is left over when all O are matched to those by the least movement, so it can move while trapped electrons stay on some of the same metals. An ionised one often settles at another site, and its main level then includes that move. Annealing, which wasn't done, would let an ionised one find lower sites and the glass close up further about it, and so raise its levels. A formation energy has the Fermi level at the conduction edge, counts O from ½O₂ and H from ½H₂ at rest, and has Kumagai and Oba's correction for a charge's images. A level (q/q′) is the Fermi level at which those charges tie. Levels are counted from the same method's conduction edge in the perfect cell, with its atoms at rest, so a negative one is in the gap and a positive one in the band. That edge is at Γ, from a 2×2×2 mesh. Electrons that spread over more than a quarter of the atoms are the band's, and give no value. Atoms' shares and charges, lengths and harmonic wavenumbers are r²SCAN's. A free energy adds the ideal gas and three modes for each atom that comes or goes, and no other change in the film's vibrations or edges. To see whether the glass itself had relaxed, each full shell's form was undone, with any missing O put back in the best of up to 25 holes. A form one hop away wasn't, and may include such a gain. It's the end of one of the lowest few hops, and others may end lower. In, Ga and Zn count as bonded to O within 2.65, 2.35 and 2.5 Å, and to H within 2.45, 2.2 and 2.25. A bond to O is broken or made if it passes that by 0.15 Å on both sides. Coordinates are in Å from the O, the vacant site, the H or the middle of two H.", "film's_making": "The film is modelled by 8 cubic, periodic and stoichiometric cells of 180 atoms, with no surface and no hydrogen of their own. A learned potential cooled each from a melt, at 10 K/ps from 1,900 to 700 K, at no pressure. r²SCAN relaxed the cells to zero pressure, though a cube keeps a shear stress of about 1 GPa, and aged them: it put a vacancy (neutral, and +2) or a proton at each O, or a hydride beside each metal atom, relaxed, undid that and relaxed again, and kept any form that was over 0.04 eV lower with no O–O or metal–metal bond. A wider search can still find lower ones. A sputtered or ALD film isn't made so, and its structure may differ.", "known_errors": "At 34 sites r²SCAN's search was repeated with twice the effort and another seed. Of their 60 forms, 49 kept their energy within 0.05 eV. Seven came out lower, by up to 0.4 eV (about 30% of r²SCAN's gap), and four higher, by up to 0.75. Forms in five compositions were relaxed again in cells eight times as large, in r²SCAN at the lower cutoff and with no new search. Some bare vacancies then gave their electrons to the band, and fell by 0.4 to 1.5 eV (30% of r²SCAN's gap or more), so the small cell can hold forms that a film wouldn't. They were all three neutral ones whose filled level lay within 0.3 eV of the conduction edge, three of 13 from there to 0.7, and seven of nine at +1 within 0.6, but none of 13 deeper forms. With electrons kept at the defect, 39 levels moved by 0.05 eV (root mean square; 4% of that gap), and 81 formation energies by 0.06, but 20 others, in which more than five atoms move over 0.5 Å, by 0.18 (15%). At the same structures, 16 r²SCAN levels differed in VASP by 0.04 eV, and 40 formation energies by 0.07 (root mean squares; 3 and 5% of the gap). From each method's conduction edge, 29 levels lay on average 0.57 eV higher in r²SCAN than in the RPA with G₀W₀'s edge, and 0.40 higher in HSE06 (19 and 14% of G₀W₀'s gap). DD-PBE0's and HISS's differed from the RPA's by 2 and 5% of it (root mean squares), though their gaps are 17% wider. Where the ionised vacancy barely stays at its site, how far it settles depends on the search. ", "lab_check": "We found no measured thermodynamic level or formation energy of this defect in an amorphous film, so those and their trends with composition are unchecked. In crystalline ZnO, each method makes the vacancy deep, with no stable +1 charge, as is observed. Its filled level's depth there was 32% (1.0 eV) less than its absorption peak's energy in HSE06, which misses our bar of 0.8 eV, and 9 to 11% less in DD-PBE0 and HISS. With no bar set, 53 neutral vacancies' filled levels in amorphous InGaZnO₄ were compared with the mean optical depths of states in two sorts of transistor, which were put down to vacancies only by comparison with DFT. On average HSE06's were 17 and 31% too shallow, DD-PBE0's 36 and 13% too deep, and HISS's within 15%. HSE06's gap of amorphous InGaZnO₄ is 21% under measured ones, and DD-PBE0's and HISS's are 8 to 9% over.", "cell": {"atoms": "In54 Ga18 O108", "side_Å": 13.36, "film's_density_g/cm³": 6.51}, "site": "cell 2, site 136 (In3Ga), an O that was chosen at random, apart from its cell's others", "that_O_in_the_perfect_film": {"its_metals_(and_how_many_O_each_has)": "Ga at 1.86 Å (4 O), In at 2.17 Å (5 O), In at 2.21 Å (6 O), In at 2.27 Å (6 O)", "Bader_charge_e": -1.31, "electron's_potential_energy_over_the_mean_at_O_eV": -0.63, "atoms_within_3.5_Å_xyz": "O 0.00 0.00 0.00; Ga 0.65 0.05 -1.74; In -0.58 -2.00 0.60; In -1.95 0.97 -0.35; In 1.28 0.15 1.87; O -0.97 0.80 -2.42; O 1.32 -1.94 1.39; O -2.53 -1.23 -0.37; O 1.83 1.46 -1.75; O -1.79 1.92 1.56; O 1.56 -1.35 -2.42; O -0.51 0.12 3.14; O 1.01 2.24 2.16; O -1.30 3.15 -0.72; O 3.26 0.37 1.17"}, "cell's_gap_eV": {"r²SCAN": 1.31, "HSE06": 2.28, "DD-PBE0": 3.02, "HISS": 3.21, "HSE06, relaxed": 2.39}, "calculated_static_permittivity_in_the_correction": 15.0, "charges": [{"charge": "+2", "starting_structures": "29, of which 5 went to another place or bonding", "film's_change": {"furthest_move": "O by 1.25 Å", "move_over_0.5_Å": "11 O, 5 In and 2 Ga", "bonds_broken": "7 In–O and 1 Ga–O", "bonds_made": "7 In–O and 4 Ga–O"}, "atoms_within_3.5_Å_xyz": "O -1.46 -0.78 -0.60; O 0.93 1.19 -1.20; Ga -0.04 -0.29 -1.91; In -0.32 -2.18 0.57; O 1.11 -1.63 -1.29; In -2.10 1.24 -0.44; In 1.34 0.34 2.10; O 1.32 -1.68 1.56; O -1.82 1.85 1.51; O -1.43 1.03 -2.51; O -0.41 0.26 3.29; O 0.73 2.46 2.19; O 3.19 0.49 1.11; In 2.98 1.53 -0.65; O -1.79 -2.03 2.10", "formation_energy_eV": {"r²SCAN": 3.16, "HSE06": 3.16, "DD-PBE0": 3.82, "HISS": 4.11, "HSE06, relaxed": 3.25}, "of_which_the_images'_correction_in_r²SCAN_eV": 0.36, "a_lower_form_one_hop_away": {"hop": "the vacancy moves", "barrier_in_r²SCAN_eV": 0.49, "formation_energy_eV": {"r²SCAN": 2.01, "HSE06": 1.98, "DD-PBE0": 2.65, "HISS": 2.94, "HSE06, relaxed": 2.12}}}, {"charge": "+1", "starting_structures": "4, of which 2 gave electrons to the conduction band", "trapped_electrons": {"of_the_highest_filled_level": "Ga with 3 O has 27% (and gains 0.45 e)"}, "film's_change": {"furthest_move": "In by 1.32 Å", "move_over_0.5_Å": "2 In and 2 O", "bonds_broken": "3 In–O", "bonds_made": "4 In–O"}, "trapped_electrons'_Kohn–Sham_level_eV": {"r²SCAN": -0.31, "HSE06": -0.68, "DD-PBE0": -1.34, "HISS": -1.14, "HSE06, relaxed": -0.92}, "formation_energy_eV": {"r²SCAN": 4.17, "HSE06": 4.29, "DD-PBE0": 4.65, "HISS": 5.26, "HSE06, relaxed": 4.31}, "of_which_the_images'_correction_in_r²SCAN_eV": 0.09}, {"charge": "0", "starting_structures": "32, of which 5 gave electrons to the conduction band", "trapped_electrons": {"of_the_highest_filled_level": "Ga with 3 O has 21% (and gains 0.72 e), In with 4 O has 11% (and gains 0.39 e)", "closest_of_those_metals": "Ga–In at 2.79 Å, against 3.35 in the perfect film"}, "film's_change": {"furthest_move": "In by 0.30 Å"}, "atoms_within_3.5_Å_xyz": "Ga 0.60 -0.06 -1.49; In -0.54 -1.73 0.44; In -2.10 1.06 -0.44; In 1.38 0.16 2.02; O -0.99 0.78 -2.33; O 1.32 -1.86 1.41; O 1.73 1.40 -1.62; O -2.57 -1.10 -0.45; O -1.71 1.87 1.48; O -0.49 0.14 3.14; O 1.57 -1.30 -2.49; O 1.04 2.23 2.19; O -0.81 -3.25 -0.93; O -1.78 -2.17 2.06", "trapped_electrons'_Kohn–Sham_level_eV": {"r²SCAN": -0.82, "HSE06": -1.39, "DD-PBE0": -2.08, "HISS": -1.96, "HSE06, relaxed": -1.47}, "formation_energy_eV": {"r²SCAN": 4.01, "HSE06": 3.77, "DD-PBE0": 3.8, "HISS": 4.22, "HSE06, relaxed": 3.78}}], "level_(+2/0)_from_the_conduction_edge_eV": {"r²SCAN": 0.43, "HSE06": 0.31, "DD-PBE0": -0.01, "HISS": 0.06, "HSE06, relaxed": 0.27}, "that_level_with_the_lower_forms_one_hop_away_eV": {"r²SCAN": 1.0, "HSE06": 0.89, "DD-PBE0": 0.57, "HISS": 0.64, "HSE06, relaxed": 0.83}, "stable_charge_at_the_conduction_edge,_before_any_hop": {"r²SCAN": "+2", "HSE06": "+2", "DD-PBE0": "0", "HISS": "+2", "HSE06, relaxed": "+2"}, "those_methods_agree_on_it": false, "levels_with_every_charge_at_the_chosen_site_eV": {"(+2/+1)": {"r²SCAN": 1.01, "HSE06": 1.12, "DD-PBE0": 0.83, "HISS": 1.16, "HSE06, relaxed": 1.07}, "(+1/0)": {"r²SCAN": -0.16, "HSE06": -0.51, "DD-PBE0": -0.85, "HISS": -1.05, "HSE06, relaxed": -0.53}}, "correlation_energy_U_there,_the_second_electron's_level_less_the_first's_eV": {"r²SCAN": -1.18, "HSE06": -1.64, "DD-PBE0": -1.68, "HISS": -2.2, "HSE06, relaxed": -1.6}, "notes": ["At charge +2, the film doesn't go back once the defect is undone, but in r²SCAN stays 0.14 eV over where it began.", "At charge +1, in r²SCAN, the highest filled level lies over the conduction edge or within 0.6 eV of it, so in a larger cell the band may take its electrons.", "In DD-PBE0, the other charge is the stable one after that hop."], "note_on_the_runs": "A run of rough relaxations has up to four, with the time of all and the steps of the longest.", "run_times": ["rough r²SCAN relaxations of a search, in our DFT code, 26 runs (179 to 180 atoms): 44 to 551 s each on 8 vCPUs (AMD EPYC, Intel Xeon).", "relaxations with a learned potential, and not DFT, 2 runs (179 atoms): 7 to 8 s each on one shared H100.", "rough r²SCAN relaxations of a search, in our DFT code, 11 runs (179 to 180 atoms): 164 to 1,806 s each on 4 vCPUs (AMD EPYC, Intel Xeon).", "r²SCAN relaxation and single point, in our DFT code, 5 runs (179 to 180 atoms): 230 to 716 s each on 8 vCPUs (AMD EPYC, Intel Xeon).", "single points in HSE06, DD-PBE0, HISS, with the search for lower states, in our DFT code, 2 runs (179 atoms): 45 to 62 s each on one H100.", "HSE06 relaxation and single point, in our DFT code, 2 runs (179 atoms): 24 to 25 s each on one H100.", "single points in HSE06, DD-PBE0, HISS, with the search for lower states, in our DFT code, 2 runs (179 to 180 atoms): 1,654 to 9,673 s each on 16 vCPUs (Intel Xeon).", "HSE06 relaxation and single point, in our DFT code, 2 runs (179 to 180 atoms): 451 to 6,586 s each on 16 vCPUs (AMD EPYC, Intel Xeon).", "the molecule O₂ in each method, in our DFT code (2 atoms): 43 s on one H200.", "r²SCAN force constants by finite differences, in our DFT code (180 atoms): 642 s on 8 vCPUs (Intel Xeon).", "single points in r²SCAN, HSE06, DD-PBE0, HISS, with the search for lower states, in our DFT code (180 atoms): 11,593 s on 32 vCPUs (Intel Xeon).", "single points in HSE06, with the search for lower states, in our DFT code (180 atoms): 43 s on one H100."]}